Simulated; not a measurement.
{"formula": "GaNbO4", "space_group": "C2/m", "property": "Seebeck coefficient against doping and temperature", "of": {"carriers": "electrons"}, "method": {"name": "Boltzmann equation at a constant relaxation time, on HSE06's bands with spin–orbit coupling, as our own script fitted them to its levels and r²SCAN's", "program": "The DFT code and BoltzTraP2 26.3.1", "known_error": "In our only tests with gaps over 1 eV in r²SCAN, on three oxides and TiCoSb, whose gaps reach 2.2 eV, it fell short of all 14 measured coefficients, typically by a third."}, "notes": ["BoltzTraP2 interpolated the bands from 563 k-points that symmetry leaves distinct, and misses further points near the edges by about 2 meV.", "Each mass is that of one parabolic band with as many electrons and the same conductivity or Seebeck coefficient.", "While one sign of carrier conducts, the coefficient depends on how the relaxation time changes with energy, and not on its length. The second set of values has scattering in proportion to the density of states, which in doped crystals missed measurements by more, nearly always falling short, and sometimes had the wrong sign.", "Doping only moves the Fermi level in the static crystal's bands, which is crude at 10²¹ per cm³. Phonon drag and polarons are left out, and whether the crystal can be so doped or so heated isn't calculated.", "The remaining notes are on the crystal's structure and ground state.", "In a wide-gap oxide of Ti, V, Nb, Ta, Mo or W, the gap in r²SCAN is typically 0 to 15% below the measured edge of absorption, by our tests."], "caution": "Some of these results are doubtful; see the notes after them.", "values": {"net_doping_per_cm3": [1e+18, 1e+19, 1e+20, 1e+21], "seebeck_coefficient_microvolt_per_K": {"300 K": [-659, -460, -262, -80], "600 K": [-729, -531, -334, -147], "900 K": [-775, -576, -379, -187]}, "seebeck_coefficient_with_scattering_by_density_of_states_microvolt_per_K": {"300 K": [-643, -445, -248, -64], "600 K": [-701, -503, -304, -110], "900 K": [-735, -537, -339, -142]}, "seebeck_coefficient_by_axis_microvolt_per_K": {"best conducting": {"300 K": [-662, -464, -266, -87], "600 K": [-737, -538, -341, -155], "900 K": [-782, -583, -385, -193]}, "second": {"300 K": [-644, -445, -246, -43], "600 K": [-686, -488, -288, -85], "900 K": [-720, -521, -322, -126]}, "third": {"300 K": [-667, -469, -278, -144], "600 K": [-824, -626, -431, -246], "900 K": [-870, -672, -473, -271]}}, "conductivity_over_relaxation_time_1e18_per_ohm_m_s": {"300 K": [0.016, 0.16, 1.6, 15], "600 K": [0.015, 0.15, 1.5, 14], "900 K": [0.014, 0.14, 1.4, 13]}, "conductivity_over_relaxation_time_by_axis_1e18_per_ohm_m_s": {"best conducting": {"300 K": [0.04, 0.4, 4.0, 38], "600 K": [0.038, 0.38, 3.8, 37], "900 K": [0.036, 0.36, 3.6, 35]}, "second": {"300 K": [0.0095, 0.095, 0.93, 6.9], "600 K": [0.007, 0.07, 0.68, 5.0], "900 K": [0.005, 0.05, 0.49, 3.8]}, "third": {"300 K": [0.00014, 0.0014, 0.014, 0.17], "600 K": [0.00021, 0.0021, 0.021, 0.28], "900 K": [0.00029, 0.0029, 0.03, 0.35]}}, "fermi_level_above_the_conduction_band_bottom_eV": {"300 K": [-0.14, -0.08, -0.02, 0.09], "600 K": [-0.33, -0.21, -0.09, 0.07], "900 K": [-0.54, -0.36, -0.18, 0.03]}, "conductivity_mass_in_electron_masses": {"300 K": [1.7, 1.7, 1.7, 1.9], "600 K": [1.9, 1.9, 1.9, 2.0], "900 K": [2.1, 2.1, 2.1, 2.2]}, "seebeck_mass_in_electron_masses": {"300 K": [3.6, 3.6, 3.5, 2.8], "600 K": [3.1, 3.1, 3.1, 3.0], "900 K": [2.9, 2.9, 2.9, 2.9]}, "highest_power_factor_over_relaxation_time_1e10_W_per_m_K2_s": {"300 K": 14, "600 K": 31, "900 K": 45}, "doping_at_that_power_factor_per_cm3": {"300 K": 3e+20, "600 K": 1e+21, "900 K": 1e+21}, "seebeck_coefficient_at_that_power_factor_microvolt_per_K": {"300 K": -169, "600 K": -150, "900 K": -187}, "gap_of_these_bands_eV": 5.12}, "structure": {"cell": {"a": 12.491, "b": 3.795, "c": 6.622, "beta": 107.9}, "sites": [["Ga", "4i", 0.1976, 0, 0.316], ["Nb", "4i", 0.1035, 0, 0.7323], ["O", "4i", 0.0543, 0, 0.3649], ["O", "4i", 0.1379, 0, 0.0162], ["O", "4i", 0.259, 0, 0.6454], ["O", "4i", 0.3621, 0, 0.2979]], "relaxed_in": "r²SCAN", "starting_structure": "a measured one from the Crystallography Open Database"}, "ground_state": {"method": "r²SCAN", "program": "dft", "energy_above_hull_meV_per_atom": 0, "magnetic_order": "none"}, "notes_on_the_results": {"notes": ["The bands are r²SCAN's, corrected by a fit to HSE06's own levels at 43 k-points. Near the edges the fit misses a point that is left out of it by about 3 meV, on average.", "The bands have a gap of 5.12 eV, against a gap of 4.05 eV in r²SCAN with spin–orbit coupling.", "Within 0.3 eV of their bottom, the conduction bands have minima at the zone-boundary point k = (1, 0, 0) (one valley), at a point near k = (1, 0.33, −0.5) (2 valleys, 0.19 eV higher), at a point near k = (0, 0.31, 0) (2 valleys, 0.24 eV higher) and at a point near k = (0, 0.33, 0.5) (2 valleys, 0.25 eV higher). Here k is in the reciprocal axes of the conventional cell. Valleys with a barrier of under 15 meV between them count as one.", "The values without an axis are for grains of all orientations side by side. In so low a symmetry the axes are the conductivity's principal ones, which are found anew at each doping and temperature. It can conduct under 5% as well along the third as it does at best, so the coefficient there is of little use.", "The highest power factor is sought among the dopings of 10¹⁷ to 10²¹ per cm³ that give the coefficient the carriers' own sign, and leave the Fermi level within 0.5 eV of the gap. At 900 K it is still rising at one of those limits.", "The remaining notes are on the crystal's structure and ground state.", "The crystal's relaxation began in space group C2 with 12 atoms in the primitive cell, and ended within 0.03 Å of the higher symmetry of space group C2/m."]}, "run_times": {"this_property": ["r²SCAN+SOC single point with band energies, 8 runs (12 atoms, 72 k-points): from 9 s (bands at 4 k-points) to 97 s (bands at 80 k-points) on 16 vCPUs, summing to 5.7 min.", "Gaussian-process model of a hybrid's correction to the bands, 3 runs: 3 s each on 4 vCPUs (AMD EPYC), summing to 9 s.", "HSE06+SOC single point with band energies, 2 runs (12 atoms, 36 k-points, light settings): 4.2 min (bands at 12 k-points) and 4.8 min (bands at 18 k-points) on 16 vCPUs (AMD EPYC).", "BoltzTraP2, band interpolation and Boltzmann transport (12 atoms, 13 bands, 563 irreducible k-points): 10 s on 4 vCPUs (AMD EPYC).", "BoltzTraP2, band interpolation and search for valleys (12 atoms, 13 bands, 563 irreducible k-points): 6 s on 4 vCPUs (AMD EPYC).", "Together these used 4.0 vCPU-hours."]}}